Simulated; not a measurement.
{"formula": "Co5ZnGa4", "space_group": "P4/mmm", "property": "orbital make-up of the electronic states", "method": {"name": "r²SCAN, with Löwdin's projections of the states", "program": "our DFT code", "known_error": "In our tests on 61 crystals, our DFT code and VASP agreed within 0.05 eV on a centre and 1 point on a share nine times in ten, but another choice of orbitals often changes a share by 10 to 60% of itself, and typically moves a centre by 0.1 eV, or by 0.3 for an early metal's d and 0.7 for a metal's p."}, "notes": ["Our DFT code projects the states on free atoms' orbitals, made orthogonal by Löwdin's method, and our own script averages over energy, so counts and shares are approximate.", "A shell's centre is the mean energy of the middle 80% of its filled states, over all its element's atoms, and its marks are the means around their 10% and 90% points. Its count includes its share of the bonds, so a formally empty shell has one too.", "In our tests against measurement (in arXiv:1505.05245 and arXiv:2007.11150), r²SCAN put the d states of Zn and Cd 1.6 to 3.2 eV too high.", "Energies are from the Fermi level, and states are counted down to −12 eV, or −17 for Zn 3d, Ga 4s and Ga 4p. A shell may have gaps between its marks, so its centre is a mean and needn't be a level. Weight in a distant band can pull a mark far out, and the centre too.", "Densities of states are of both spins, and are converged to about 5%, except beside narrow peaks and in dips. Those at the Fermi level are averaged over about 0.1 eV, so beside a steep edge they take in its tail.", "The rest of the states lies in shells that aren't named, such as most elements' outer s, or in no orbital, as between the atoms. Most metals' empty p shells aren't projected on, so their neighbours' counts and shares take in part of that weight.", "The remaining notes are on the crystal's structure and ground state.", "r²SCAN puts the magnetic metals Cr, Fe and Co too low in energy beside many of their compounds, so one that has been made can seem unstable, most of all where that element is among its competing phases.", "r²SCAN can give a metal moments that are too large, or that the real one lacks, and can choose the wrong order."], "caution": "The crystal's structure or ground state is in some doubt; see the notes after the results.", "structure": {"cell": {"a": 2.882, "c": 14.089}, "sites": [["Co", "1a", 0, 0, 0], ["Co", "2g", 0, 0, 0.1991], ["Co", "2g", 0, 0, 0.3973], ["Zn", "1d", 0.5, 0.5, 0.5], ["Ga", "2h", 0.5, 0.5, 0.1003], ["Ga", "2h", 0.5, 0.5, 0.3019]], "relaxed_in": "r²SCAN", "starting_structure": "a calculated one from the Alexandria database"}, "values": {"filled_shells": {"Co 3d": {"electrons_per_atom": 8.0, "centre_eV": -1.85, "lower_mark_eV": -3.9, "upper_mark_eV": -0.7}, "Zn 3d": {"electrons_per_atom": 9.9, "centre_eV": -7.24, "lower_mark_eV": -7.7, "upper_mark_eV": -6.6}, "Ga 4s": {"electrons_per_atom": 1.1, "centre_eV": -7.78, "lower_mark_eV": -10.9, "upper_mark_eV": -4.2}, "Ga 4p": {"electrons_per_atom": 2.4, "centre_eV": -4.62, "lower_mark_eV": -9.1, "upper_mark_eV": -1.5}}, "states_at_the_fermi_level_per_eV_per_atom": 0.28, "mean_states_per_eV_per_atom_in_ranges_from_the_fermi_level": {"−1.5 to 0 eV": 1.28, "−0.3 to 0 eV": 0.34, "0 to 0.3 eV": 0.26, "0 to 1.5 eV": 0.47}, "shares_at_the_fermi_level_percent": {"Co 3d": 77, "Ga 4p": 12, "Ga 4s": 1, "Zn 3d": 1, "the rest": 10}, "states_at_the_fermi_level_per_eV_per_atom_of_its_element": {"Co 3d": 0.43, "Zn 3d": 0.02, "Ga 4s": 0.007, "Ga 4p": 0.083}}, "ground_state": {"method": "r²SCAN", "program": "our DFT code", "energy_above_hull_meV_per_atom": 19, "magnetic_order": "antiferromagnetic"}, "notes_on_the_results": {"notes": ["Within 1.5 eV of the Fermi level the density of states, per eV and atom and averaged over about 0.1 eV, is highest (2.06) at −1.20 eV. It stays above half of that from −2.12 to −0.58 eV, which reaches beyond those 1.5 eV. Within 1.5 eV of the Fermi level it is lowest (0.25) at +0.15 eV.", "The remaining notes are on the crystal's structure and ground state.", "In its magnetic order, a distortion strains the crystal by up to 2.2%, which is averaged out in the structure that is given."]}, "run_times": {"this_property": ["Our DFT code, r²SCAN single point with density of states (20 atoms, 588 k-points, 3,168-point k-mesh for the density of states, spin-polarised): 6.1 min on 16 vCPUs (AMD EPYC)."]}}